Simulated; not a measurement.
{"property": "adsorption energy", "adsorbate": "O3", "adsorbate_name": "ozone", "adsorbate_formula": "O3", "surface": "bare Al(111)", "series": ["Adsorption of oxidants on bare Al(111), changing the oxidant", "Adsorption of O3 on the close-packed faces of bare metals, changing the metal"], "definition": "The energy of the slab with one adsorbate, less those of the relaxed clean slab and the free adsorbate, so that a negative one means binding. It has no zero-point, thermal or spin–orbit term.", "method": "Plane-wave PAW DFT, with a dipole correction and Gaussian smearing of 0.2 eV, extrapolated to none. r²SCAN+rVV10 relaxed the slabs at a cutoff of 570 eV with a shifted 2×2 mesh, and their energies are single points with a Γ-centred 3×3 mesh. rev-vdW-DF2 and vdW-DF2 each relaxed the lowest structure and its references again, with no search of its own (so a looser form may be lower in it) and with the slab scaled to its own lattice, at 510 eV (570 for vdW-DF2). The free adsorbate is in a box, at Γ with 0.01 eV of smearing. The DFT code's cutoffs are the middle of a smooth edge, and its single points have its search for lower electronic states. The slab's runs have no spin.", "slab": "The slab was cut from the bulk crystal, with 4 atomic layers. The lowest 2 are held at the bulk's places. Its cell has 64 Al, and one adsorbate on one side, which is 0.91 per nm².", "search": "The learned potential PET-MAD with D3 and another learned potential proposed poses from 208 starts and 24 further moves. DFT took a few steps in 6 trials, and went on to relax 3. The search was for the whole molecule, and didn't look for its reactions, whose products may lie much lower. Starts were put in contact, so a barrier may lie between the gas and a structure here.", "known_errors": "Against 16 measured energies of NH₃ and small organic molecules on Cu, Ag, Au and Pt, r²SCAN+rVV10 failed our check. It missed them by 0.22 eV on average (31% of their mean), always binding too strongly, and changes between like cases by 0.22 eV (42%). The other methods' errors in the energies were 11% in rev-vdW-DF2, 34% in vdW-DF2 and 55% in RPBE (4 cases). Against the RPA on its own structures, on Cu, Ru, Mo and TiN, r²SCAN+rVV10 bound molecules more strongly by 0.42 eV on average (44%, in 38 cases), and atoms and radicals by 0.45 eV (12%, in 17). rev-vdW-DF2 did so by 21% and 13%. In 70 random cases, two searches that were at least as thorough as this one differed by over 0.05 eV in five (by up to 1.2 eV, or about 50%), and in a sixth only one of them found a minimum with the molecule whole. So a lower structure is missed in a few per cent or more. In 25 cases, 1.3 to 2 times the area moved the energy by 0.02 eV on average (1%), and 0.19 at most. On ten metallic faces two more held layers moved CO's and O's energies by 0.06 eV on average (2%), and by 0.13 at most.", "adsorption_energy_eV": {"r²SCAN+rVV10": -4.38, "rev-vdW-DF2": null, "vdW-DF2": null}, "why_null": {"rev-vdW-DF2": "It didn't keep this form in that functional. It is split into 3 × O (bonded to the surface's Al). Within the adsorbate 2 O–O bonds opened.", "vdW-DF2": "It didn't keep this form in that functional. It is split into 3 × O (bonded to the surface's Al). Within the adsorbate 2 O–O bonds opened."}, "lower_product_from_another_start": {"about": "So in r²SCAN+rVV10 the whole adsorbate is at best metastable. The barrier to this wasn't calculated and may be high, and other products may lie lower.", "binding": "It is split into 3 × O (bonded to the surface's Al). Within the adsorbate 2 O–O bonds opened.", "energy_from_the_same_zero_eV": {"r²SCAN+rVV10": -16.36, "rev-vdW-DF2": -15.48, "vdW-DF2": -16.22}}, "log10_of_the_desorption_rate_per_s": {"about": "Only an estimate, which takes the binding energy for the barrier. Its prefactor of 1e16 per second is assumed, and could be off by two or three powers of ten. Each 0.1 eV of error in the energy is about another, and r²SCAN+rVV10 mostly binds too strongly, so the true rate is probably higher. A reaction may come first.", "150 °C": {"r²SCAN+rVV10": -36}, "300 °C": {"r²SCAN+rVV10": -23}}, "in_r²SCAN+rVV10": {"geometry": {"about": "A bond here is a distance within 0.4 Å of the sum of two covalent radii, or 0.3 Å with H.", "binding": "3 of its O are each bonded to 1 Al of the surface.", "bonds_to_the_surface": {"adsorbate O (which had bonds to 1 O) to surface Al": {"ang": [1.83, 1.83], "bond_index_ICOBI": [0.55, 0.55]}, "adsorbate O (which had bonds to 2 O) to surface Al": {"ang": [2.04], "bond_index_ICOBI": [0.33]}}, "height_of_its_lowest_O_over_the_outermost_Al_ang": 1.79, "its_most_changed_bonds_free_and_adsorbed_ang": {"O–O": [[1.257, 1.466], [1.257, 1.46]]}, "angles_free_and_adsorbed_deg": {"at its bonded O": [[118.2], [109.6]]}, "largest_move_in_the_slab_but_for_H_ang": {"Al": 0.15}, "shortest_distance_to_its_periodic_images_ang": 8.89}, "parts_of_the_energy_eV": {"straining_the_slab": 0.13, "straining_the_adsorbate": 1.57, "joining_the_two_in_those_shapes": -6.08}, "rVV10's_term_within_the_whole_eV": -0.16, "bader_charges_e": {"warning": "Some basins in these runs were ill defined or lay off the nuclei, so these charges are less sure than usual.", "net_on_the_adsorbate's_atoms": -1.86, "at_its_closest_bonds_before_and_after": {"adsorbate O (which had bonds to 1 O)": [-0.12, -0.77], "adsorbate O (which had bonds to 2 O)": [0.23, -0.32], "surface Al": [0.01, 0.74]}}, "dipole_of_the_free_adsorbate_debye": 0.65, "work_function_clean_and_covered_eV": [4.17, 4.63], "vibrations": {"about": "Harmonic and unscaled. The slab is fixed but for atoms bonded to the adsorbate (unless 6.5 or more times as heavy as their partner), so some modes are partly the slab's. The zero-point change is with all of it fixed. The adsorbed list has only modes with over 12% of their kinetic energy on the adsorbate. Modes against the surface are rough, and those under 100 cm⁻¹ aren't listed.", "free_per_cm": [1244, 1152, 749], "adsorbed_per_cm": [771, 596, 588, 509, 445, 389, 255, 250, 153, 128, 120, 103], "change_of_zero_point_energy_on_adsorption_eV": 0.02}, "structure": {"about": "In Å, from the slab's nearest atom, with z along the outward normal.", "cell_ang": [[11.281, 0.0, 0.0], [-5.641, 9.77, 0.0], [0.0, 0.0, 24.0]], "adsorbate": ["O -2.71 -0.67 1.68", "O -1.50 -1.49 1.68", "O -0.32 -0.63 1.69"], "nearest_atoms_of_the_slab": ["Al 0.00 0.00 0.00", "Al -3.00 0.00 0.00", "Al -1.50 -2.57 -0.06", "Al -4.35 -2.54 -0.18", "Al 1.36 -2.54 -0.17", "Al -5.76 -0.07 -0.13", "Al 2.76 -0.07 -0.14", "Al -1.50 2.41 -0.14", "Al 1.34 2.39 -0.11", "Al -4.33 2.40 -0.11"]}}, "orbital_levels_from_the_vacuum_eV": {"about": "An empty level within 1.2 eV of the vacuum is left out.", "r²SCAN+rVV10": {"free_adsorbate": {"highest_filled": -8.2, "lowest_empty": -6.0}}}, "runs_below": "They are those on the slab with its adsorbate, and any that ran out of memory. The references' had like inputs, and are left out with their warnings. The first steps were stopped after six on purpose, which the DFT code can call a failure.", "run_times": ["relaxations with a learned potential, and not DFT (67 atoms): 22 s on one shared H100.", "search for poses with the learned potential PET-MAD-S 1.6.0 and D3 (67 atoms): 362 s on 16 vCPUs (Intel Xeon).", "r²SCAN+rVV10 first steps from several poses in the DFT code, 2 runs (67 atoms): 62 to 188 s each on 8 vCPUs (AMD EPYC).", "r²SCAN+rVV10 forces at displaced structures, for vibrations, in the DFT code (67 atoms): 714 s on 8 vCPUs (AMD EPYC).", "r²SCAN+rVV10 single point, 2 runs (67 atoms): 55 to 151 s each on 8 vCPUs (AMD EPYC).", "rev-vdW-DF2 relaxation, 2 runs (67 atoms): 32 to 126 s each on 8 vCPUs (AMD EPYC).", "rev-vdW-DF2 single point, 2 runs (67 atoms): 25 to 28 s each on 8 vCPUs (AMD EPYC).", "vdW-DF2 relaxation, 2 runs (67 atoms): 74 to 137 s each on 8 vCPUs (AMD EPYC).", "vdW-DF2 single point, 2 runs (67 atoms): 36 to 48 s each on 8 vCPUs (AMD EPYC)."]}